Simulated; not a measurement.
{"formula": "Pd5SnP", "space_group": "P4/mmm", "property": "optical response and colour of a metal", "method": {"name": "r²SCAN", "program": "dft", "known_error": "In our tests on 21 metals, its reflectance near 633 nm missed the measured one by 4 percentage points in the median, but by 19 to 28 in copper, TiN and AuAl₂, and in an earlier test by 38 in VN."}, "notes": ["The spectrum is that of independent particles, without local fields or spin–orbit coupling. The free electrons' damping isn't calculated, but taken as 0.1 eV. The transitions between bands are smeared by 0.1 eV, and their lifetimes, which would smooth peaks and dips, are left out.", "A reflectance is a flat surface's at normal incidence, and the colour is that of its mirror reflection in daylight. They and ε are means over polarisations. The film is free-standing and has that mean ε, and the sunlight is AM1.5G. The sphere is far smaller than the wavelength, and a value for a range is a mean over photon energy.", "The lowest plasmon is taken as the first energy at which ε₁ rises through zero with an ε₂ under 2, or under 5 if that zero is sharp. The strongest peak of energy loss can lie far higher. Over 8 eV ε₁ often grazes zero, so the plasmon can be many eV wide, and another zero could have counted. Its energy hasn't been tested against measurement."], "structure": {"cell": {"a": 3.963, "c": 6.955}, "sites": [["Pd", "1a", 0, 0, 0], ["Pd", "4i", 0, 0.5, 0.2988], ["Sn", "1c", 0.5, 0.5, 0], ["P", "1b", 0, 0, 0.5]], "relaxed_in": "r²SCAN", "starting_structure": "a calculated one from the Materials Project"}, "values": {"unscreened_plasma_energy_of_free_electrons_eV": 4.59, "least_unscreened_plasma_energy_over_polarisations_eV": 4.46, "polarisation_of_plasmon_and_onset": "none, as they are those of the mean ε", "lowest_plasmon_eV": 16.44, "interband_onset_eV": null, "reflectance_percent": {"450 nm": 54, "550 nm": 60, "633 nm": 60, "650 nm": 59}, "permittivity_at_633_nm": {"ε1": -3.0, "ε2": 26}, "interband_ε2": {"0.5 eV": 31, "0.75 eV": 30, "1 eV": 46, "1.25 eV": 25, "1.5 eV": 24, "2 eV": 25, "3 eV": 11, "5 eV": 6.2}, "plasmonic_quality_−ε1/ε2_at_633_nm": 0.12, "colour_CIELAB": {"L*": 82, "a*": -1, "b*": 5, "C*": 5}, "sunlight_absorbed_by_an_opaque_piece_percent": 40, "daylight_through_a_10_nm_film_percent": 22, "width_of_hyperbolic_range_eV": 0.0, "absorption_of_a_small_sphere_in_water_um2_per_um3": {"400 to 700 nm": 17, "700 to 1350 nm": 5.1}, "mean_interband_ε2_from_800_to_2500_nm": 31}, "ground_state": {"method": "r²SCAN", "program": "dft", "energy_above_hull_meV_per_atom": 0, "magnetic_order": "none"}, "notes_on_the_results": {"notes": ["The free electrons' plasma energy is 4.59 eV (4.5 across c and 4.9 along c). The mean ε₁ first rises through zero at 0.77 eV, but with an ε₂ of 36 that is too damped to count as a plasmon. The lowest zero that is sharp, or has little loss, is the plasmon at 16.44 eV.", "Up to 8 eV, the mean ε₂ of the transitions between bands has a local peak of 46 at 1.0 eV. It is already over 1 at 0.3 eV, the lowest energy that is looked at, so no onset is given. A clear window, in which it stays under 1 just above the plasmon, is looked for only where the plasmon lies under 5 eV.", "At 633 nm, by axis, ε is −4.9 + 29i across c and 0.75 + 21i along c. Depending on the polarisation, it reflects 63% across c and 54% along c, a contrast of 9 points.", "The absorption of a small sphere of it in water has no strong, clear peak between 0.5 and 5 eV, but rises to 61 μm² per μm³ by 5 eV. The sphere's plasmon needs ε₁ near −3.5 and a small ε₂.", "From 6.98 eV to 7.91 eV, ε₁ is negative for one polarisation and positive for another, and that is the widest of several such stretches. But to count as hyperbolic it has to be larger in size than ε₂ in both, and no such range is 0.05 eV wide. Within that stretch it comes nearest at 7.64 eV, where ε is 0.32 + 4.5i across c and −0.90 + 4.0i along c."]}, "run_times": {"this_property": ["r²SCAN single point with independent-particle optics (7 atoms, 512 k-points, 59 empty bands): 4.1 min on 4 vCPUs (AMD EPYC)."]}}